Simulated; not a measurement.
{"material": "amorphous Si₉₅B₅ oxynitride with 58% N", "family": "silicate glasses and oxynitrides", "design": {"base": "Si", "second": "B", "second_percent": 5, "third": null, "third_percent": 0, "fourth": null, "fourth_percent": 0, "nitrogen": 58}, "nominal_atomic_percent": {"B": 1.98, "N": 35.08, "O": 25.41, "Si": 37.53}, "method": "One cell of this glass, which learned potentials quenched from the melt and DFT then relaxed. One cell's values scatter about the glass's. Springs kept the hot anions from pairing. So fast a quench leaves more disorder than a real glass has, and the composition may really crystallise or unmix. VASP then calculated the cells in r²SCAN+rVV10 at one k-point, without spin. A cell counts as relaxed if no force is over 0.15 eV/Å. A learned potential proposes how the ions follow a strain or a field, and directions in which it slides are pinned. That can leave one cell's modulus a fifth too high. The moduli are Voigt's averages, an upper bound. Neighbours are counted within 1.32 times the cation's usual distance to its three nearest anions, and their means are over the cations. The mean bond length averages each kind of bond's median. The formation energy is from the elements' crystals and molecules, whose runs had their own cutoff and k-meshes, with no correction. The electrons' responses are plain r²SCAN's. The spectrum is of independent electrons on a finer mesh, with the empty bands raised by HSE06's shift. Tauc's line is fitted where α is 30,000 to 200,000 per cm, and no gap is given where it ends well below the cells' lowest transitions. The index is at 633 nm, from ε∞ in a finite field, with that spectrum's dispersion.", "check_against_measurements": {"summary": "Against measurements on dense films and bulk glasses of oxides and oxynitrides, this method's mean error, and its root-mean-square error in a change, were: density 1% low and 5% (45 cases); Young's modulus 18% low and 21% (29 cases); index 1% high and 3% (34 cases); dielectric constant κ 3% low and 37% (76 cases); Tauc gap 13% low and 23% (31 cases, and 1 with no value). Over amorphous materials of all sorts, they were 1% high and 2% for 50 bond lengths, and 1% high and 13% for 53 coordination numbers. No formation energy or thermal conductivity was compared.", "properties": {"density": {"bar": "met", "least_change_taken_as_resolved": "12%"}, "Young's modulus": {"bar": "missed, with an error in a change of 21% (23% among films), against a bar of 11% and 64% for predicting no change", "least_change_taken_as_resolved": "26%"}, "refractive index": {"bar": "missed, with an error in a change of 4.1% among films, against a bar of 3.5% and 19% for predicting no change", "least_change_taken_as_resolved": "7%"}, "dielectric constant κ": {"bar": "missed, with an error in a change of 37% (45% among films), against a bar of 15% and 90% for predicting no change", "least_change_taken_as_resolved": "57%"}, "Tauc gap": {"bar": "missed, with an error in a change of 23%, against a bar of 9% and 39% for predicting no change", "least_change_taken_as_resolved": "26%"}, "mean bond length": {"bar": "missed, with an error in a change of 2.7% among films, against a bar of 2% and 22% for predicting no change", "least_change_taken_as_resolved": "4%"}, "mean coordination number": {"bar": "missed, with an error in a change of 13% (15% among films), against a bar of 10% and 69% for predicting no change", "least_change_taken_as_resolved": "17%"}}}, "atoms_in_the_cell": {"B": 2, "N": 36, "O": 25, "Si": 38}, "density_g_per_cm3": 2.875, "youngs_modulus_gpa": 200.791, "mean_coordination": 3.975, "mean_bond_length_angstrom": 1.693, "formation_energy_ev_per_atom": -1.743, "bulk_modulus_gpa": 134.72, "shear_modulus_gpa": 80.214, "failures": [], "structure_from_the_learned_potential": {"cubic_cell_side_angstrom": 10.483, "positions_angstrom": {"B": [[3.511, 9.998, 2.666], [7.844, 7.452, 0.908]], "N": [[6.964, 0.108, 7.869], [2.487, 8.21, 9.96], [4.946, 9.997, 2.342], [1.306, 1.464, 1.458], [10.421, 2.485, 9.787], [7.817, 3.43, 10.36], [6.194, 4.826, 1.595], [2.659, 2.864, 3.619], [3.951, 1.857, 1.171], [6.273, 5.54, 3.904], [4.013, 3.769, 7.686], [0.893, 6.584, 1.303], [9.438, 6.96, 4.554], [5.489, 2.103, 9.428], [6.051, 5.076, 9.038], [4.754, 10.281, 9.748], [7.378, 5.604, 6.596], [2.366, 6.077, 7.97], [0.347, 0.175, 8.48], [8.102, 0.586, 10.152], [9.323, 2.18, 1.794], [0.046, 2.097, 4.423], [3.395, 5.355, 2.732], [0.15, 9.467, 0.468], [6.772, 0.995, 5.455], [4.972, 6.062, 6.568], [8.906, 7.589, 1.861], [7.141, 8.793, 3.664], [9.022, 5.009, 2.712], [8.884, 0.357, 4.044], [8.126, 6.211, 0.192], [7.626, 3.013, 3.72], [1.151, 2.634, 7.145], [9.688, 4.322, 5.557], [5.049, 1.886, 3.659], [2.679, 1.778, 8.951]], "O": [[10.114, 4.528, 0.418], [1.753, 3.812, 1.302], [0.241, 7.129, 9.371], [6.804, 7.785, 8.002], [4.988, 7.381, 2.446], [4.464, 7.624, 8.807], [0.996, 5.086, 3.714], [2.896, 9.783, 7.76], [0.603, 9.962, 3.219], [2.829, 4.839, 5.524], [6.685, 1.506, 1.579], [6.844, 2.853, 7.502], [8.14, 9.196, 6.085], [8.899, 8.939, 8.752], [3.08, 0.2, 3.802], [1.01, 8.263, 7.069], [9.175, 4.327, 8.183], [0.894, 10.425, 5.828], [2.583, 9.605, 1.758], [10.015, 6.368, 7.119], [3.257, 5.678, 0.101], [5.676, 3.609, 5.473], [6.758, 8.306, 0.917], [9.077, 1.863, 6.757], [3.468, 1.691, 6.035]], "Si": [[9.319, 3.78, 9.636], [7.375, 4.561, 2.931], [8.986, 5.202, 6.824], [2.258, 5.52, 1.397], [7.596, 10.071, 4.798], [6.252, 6.287, 7.75], [0.811, 6.9, 7.868], [8.567, 7.781, 3.478], [10.292, 2.761, 5.994], [7.712, 9.06, 7.65], [0.936, 7.921, 0.134], [6.951, 4.943, 0.043], [1.292, 9.799, 7.293], [1.062, 10.272, 1.703], [9.926, 5.398, 4.181], [0.084, 0.34, 4.482], [6.314, 2.395, 4.603], [5.6, 3.47, 8.403], [4.019, 1.402, 9.958], [3.547, 1.644, 4.428], [2.494, 4.543, 3.983], [0.256, 2.767, 0.969], [3.512, 5.26, 6.941], [9.032, 2.014, 3.483], [0.952, 1.753, 8.659], [7.487, 1.475, 6.943], [7.996, 1.933, 0.726], [2.898, 2.507, 7.352], [9.576, 5.969, 1.322], [5.108, 5.771, 2.622], [3.172, 6.75, 9.363], [6.094, 5.198, 5.547], [6.372, 0.554, 9.378], [3.688, 9.112, 9.063], [5.229, 1.202, 2.141], [5.986, 8.662, 2.342], [2.573, 2.453, 1.959], [9.582, 10.121, 9.64]]}}, "structure_relaxed_by_dft": {"cubic_cell_side_angstrom": 10.481, "positions_angstrom": {"B": [[3.512, 9.986, 2.659], [7.843, 7.462, 0.882]], "N": [[6.966, 0.109, 7.873], [2.494, 8.199, 9.967], [4.943, 9.997, 2.329], [1.307, 1.464, 1.459], [10.417, 2.487, 9.786], [7.817, 3.432, 10.354], [6.19, 4.831, 1.591], [2.659, 2.86, 3.622], [3.952, 1.854, 1.168], [6.262, 5.536, 3.903], [4.008, 3.765, 7.686], [0.888, 6.579, 1.301], [9.463, 6.973, 4.535], [5.486, 2.103, 9.423], [6.04, 5.076, 9.031], [4.755, 10.28, 9.743], [7.37, 5.613, 6.599], [2.356, 6.066, 7.979], [0.355, 0.17, 8.484], [8.107, 0.588, 10.155], [9.321, 2.185, 1.801], [0.055, 2.099, 4.426], [3.391, 5.352, 2.738], [0.149, 9.468, 0.475], [6.771, 0.99, 5.455], [4.96, 6.056, 6.571], [8.904, 7.589, 1.846], [7.145, 8.8, 3.646], [9.018, 5.009, 2.711], [8.89, 0.36, 4.059], [8.122, 6.206, 0.186], [7.625, 3.015, 3.728], [1.148, 2.635, 7.148], [9.679, 4.329, 5.55], [5.051, 1.887, 3.66], [2.676, 1.779, 8.95]], "O": [[10.11, 4.536, 0.412], [1.749, 3.815, 1.306], [0.242, 7.14, 9.374], [6.798, 7.789, 8.003], [4.987, 7.378, 2.435], [4.471, 7.597, 8.818], [0.996, 5.078, 3.704], [2.907, 9.77, 7.772], [0.606, 9.954, 3.232], [2.814, 4.826, 5.53], [6.685, 1.507, 1.574], [6.846, 2.85, 7.504], [8.135, 9.191, 6.083], [8.898, 8.938, 8.752], [3.084, 0.197, 3.796], [1.015, 8.258, 7.068], [9.179, 4.336, 8.18], [0.911, 10.425, 5.832], [2.576, 9.589, 1.755], [10.008, 6.378, 7.112], [3.263, 5.665, 0.111], [5.672, 3.613, 5.478], [6.756, 8.318, 0.895], [9.08, 1.87, 6.757], [3.469, 1.683, 6.036]], "Si": [[9.317, 3.782, 9.63], [7.372, 4.56, 2.932], [8.979, 5.209, 6.818], [2.253, 5.52, 1.408], [7.593, 10.069, 4.795], [6.232, 6.296, 7.754], [0.804, 6.897, 7.87], [8.584, 7.801, 3.466], [10.29, 2.769, 5.991], [7.712, 9.061, 7.649], [0.94, 7.923, 0.146], [6.946, 4.94, 0.035], [1.302, 9.791, 7.298], [1.06, 10.271, 1.713], [9.929, 5.404, 4.173], [0.092, 0.345, 4.492], [6.312, 2.395, 4.609], [5.595, 3.468, 8.398], [4.017, 1.405, 9.953], [3.549, 1.639, 4.428], [2.491, 4.534, 3.984], [0.255, 2.763, 0.973], [3.501, 5.252, 6.942], [9.033, 2.019, 3.487], [0.95, 1.754, 8.661], [7.488, 1.471, 6.943], [8.0, 1.939, 0.728], [2.895, 2.503, 7.35], [9.569, 5.967, 1.316], [5.104, 5.769, 2.62], [3.165, 6.735, 9.371], [6.089, 5.203, 5.549], [6.375, 0.556, 9.385], [3.7, 9.098, 9.074], [5.231, 1.205, 2.142], [5.984, 8.664, 2.323], [2.578, 2.45, 1.961], [9.584, 10.12, 9.639]]}}, "run_times": ["melt and quench on the learned potential PET-MAD-S 1.6 (with VASP's single points, to correct its pressure), 6 runs (96 to 104 atoms): 7,238 to 11,504 s each on 4 vCPUs (AMD EPYC).", "r²SCAN+rVV10 relaxation in VASP, 6 runs (96 to 104 atoms): 246 to 3,283 s each on 16 vCPUs (AMD EPYC).", "r²SCAN response to a field in VASP, 3 runs (96 to 101 atoms): 1,043 to 1,639 s each on 16 vCPUs (AMD EPYC).", "r²SCAN+rVV10 force constants in VASP, 3 runs (96 to 101 atoms): 333 to 798 s each on 16 vCPUs (AMD EPYC, Intel Xeon).", "r²SCAN+rVV10 elastic constants in VASP, 6 runs (96 to 104 atoms): 488 to 3,379 s each on 16 vCPUs (AMD EPYC, Intel Xeon).", "HSE06 levels in VASP, 4 runs (96 to 104 atoms): 106 to 2,250 s each on 16 vCPUs (AMD EPYC).", "r²SCAN optical spectrum in VASP, 4 runs (96 to 104 atoms): 477 to 1,410 s each on 16 vCPUs (AMD EPYC).", "r²SCAN response to a field in VASP, with no result: 643 s on 16 vCPUs (AMD EPYC)."]}